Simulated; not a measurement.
{"formula": "BaAu2GeTe4", "space_group": "I222", "property": "electronic permittivity and Born charges", "method": {"name": "HSE06 perturbation theory, with the ions held, on the structure from r²SCAN+rVV10", "program": "dft", "known_error": "In our tests of HSE06 on 19 crystals without moments, the electronic permittivity was typically 2% from the measured one, and at worst 35% too low."}, "notes": ["HSE06, or a U, can also open a gap in a crystal that is really a metal, and an insulator's response then doesn't apply to it.", "The structure's stability wasn't tested in HSE06.", "The remaining notes are on the crystal's structure and ground state.", "The ground state's two gaps alone don't show whether spin–orbit coupling has inverted the bands."], "caution": "Some of these results are doubtful; see the notes after them.", "values": {"electronic_permittivity": null, "refractive_index": null, "principal_refractive_indices": null, "birefringence": null, "reflectance_below_the_gap": null, "electronic_polarisability_Å3_per_formula_unit": null, "electronic_permittivity_tensor": null, "born_charges_e": null}, "structure": {"cell": {"a": 7.24, "b": 8.276, "c": 8.766}, "sites": [["Ba", "2a", 0, 0, 0], ["Au", "4j", 0, 0.5, 0.167], ["Ge", "2c", 0, 0, 0.5], ["Te", "8k", 0.2067, 0.1847, 0.6704]], "relaxed_in": "r²SCAN+rVV10", "starting_structure": "a calculated one from the Alexandria database"}, "ground_state": {"method": "r²SCAN+rVV10", "program": "dft", "energy_above_hull_meV_per_atom": 44, "magnetic_order": "none"}, "notes_on_the_results": {"notes": ["The numbers that follow are only as calculated, and are too unsure to count as results. The response to a field didn't converge with the k-points of our usual mesh, and no finer one was run.", "Electronic permittivity ε∞, with the ions held: 9.30 along a, 7.82 along b and 6.97 along c, with a mean of 8.03. Well below the gap and above the vibrations, the mean gives a refractive index of 2.834, and the birefringence is 0.410.", "Born charges in e, as means over directions: Ba +2.84 (principal values +2.21, +3.13 and +3.18), Au +0.61 (principal values +0.14, +0.64 and +1.07), Ge +2.25 (principal values +1.53, +2.24 and +3.00), Te −1.58 (principal values −2.00, −1.39 and −1.35).", "The crystal has no gap in r²SCAN+rVV10, and a separate run found one of 0.06 eV in HSE06. Band gap in HSE06, with spin–orbit coupling: 0.07 eV, against 0.06 eV without it.", "Where the gap without exact exchange is narrow or closed, as it is here, HSE06's electronic permittivity can be far off.", "The remaining notes are on the crystal's structure and ground state.", "The ground state's bands, in r²SCAN+rVV10, touch or overlap only slightly, and that functional can close a real gap."]}, "run_times": {"this_property": ["HSE06 single point (8 atoms, 3×3×3 k-mesh): 42 s on 16 vCPUs (Intel Xeon).", "HSE06 DFPT permittivity and Born charges with their ground state (8 atoms, 3×3×3 k-mesh): 12 min on 16 vCPUs (AMD EPYC).", "Together these used 3.4 vCPU-hours."]}}